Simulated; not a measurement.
{"formula": "TmWO4Br", "space_group": "P-1", "property": "dielectric response", "method": {"name": "r²SCAN perturbation theory, at 0 K", "program": "our DFT code", "known_error": "In our tests against measurements, in r²SCAN, electronic permittivities under 5, in transition metals' compounds, were typically 10% off (4 crystals), and static ones under 20 were 4% off (85, mostly measured at room temperature); in oxides with 4f in the core, three electronic ones were within 7% and four static ones under 30 were 1 to 22% off."}, "notes": ["The indices and the reflectance, at normal incidence, hold well below the gap and above the vibrations, and the polarisability is by Clausius and Mossotti's relation. A single permittivity is a mean over directions, and the single index and the reflectance follow from the mean electronic permittivity. The principal indices are listed lowest first, and the birefringence is their spread.", "Tensors have x along a and y in the plane of a and b, and a Born tensor is that of the atom at its site's listed position, with a row for each direction of the field. An element's sites are numbered in the structure's order.", "The listed frequencies are harmonic, at Γ and transverse, with each degenerate set given once. Stability away from Γ wasn't calculated.", "The values leave out spin–orbit coupling.", "The remaining notes are on the crystal's structure and ground state.", "Tm is calculated as trivalent, with its 4f electrons held in the core, so their moment and levels are left out. Its PAW file is pslibrary's, regenerated with an added f projector that was set by agreement with VASP.", "Tm's empty 4f level may really lie below the conduction band, and narrow the gap.", "The gap in r²SCAN is usually too narrow, unless a real 4f level lies inside it.", "The ground state's values with spin–orbit coupling are our DFT code's without it, plus the changes that VASP finds in r²SCAN, since our DFT code can't add it with our PAW files that hold 4f electrons in the core."], "structure": {"cell": {"a": 6.906, "b": 7.16, "c": 10.757, "alpha": 102.12, "beta": 108.46, "gamma": 95.4}, "sites": [["Tm", "2i", 0.1238, 0.3341, 0.2353], ["Tm", "2i", 0.1701, 0.0971, 0.7315], ["W", "2i", 0.2233, 0.817, 0.1331], ["W", "2i", 0.2675, 0.5831, 0.6254], ["O", "2i", 0.09, 0.0092, 0.1869], ["O", "2i", 0.1535, 0.6241, 0.1986], ["O", "2i", 0.1487, 0.7373, 0.9557], ["O", "2i", 0.1579, 0.7776, 0.7049], ["O", "2i", 0.1599, 0.4992, 0.4456], ["O", "2i", 0.23, 0.3882, 0.697], ["O", "2i", 0.464, 0.3479, 0.333], ["O", "2i", 0.506, 0.1064, 0.7967], ["Br", "2i", 0.2348, 0.9844, 0.4788], ["Br", "2i", 0.313, 0.2759, 0.016]], "relaxed_in": "r²SCAN", "starting_structure": "a calculated one from the Materials Project"}, "values": {"static_permittivity": 9.34, "electronic_permittivity": 3.63, "ionic_permittivity": 5.7, "refractive_index": 1.91, "principal_refractive_indices": [1.866, 1.904, 1.949], "birefringence": 0.083, "reflectance_below_the_gap": 0.097, "electronic_polarisability_Å3_per_formula_unit": 13.6, "static_permittivity_tensor": [[8.7, -0.07, -0.12], [-0.07, 8.8, -0.32], [-0.12, -0.32, 10.5]], "electronic_permittivity_tensor": [[3.64, 0.03, 0.05], [0.03, 3.49, 0.03], [0.05, 0.03, 3.77]], "born_charges_e": [{"site": "Tm1", "mean": 4.73, "tensor": [[4.4, 0.05, -0.03], [0.15, 4.56, 0.18], [-0.01, 0.05, 5.23]]}, {"site": "Tm2", "mean": 4.33, "tensor": [[4.5, 0.02, 0.03], [0.2, 4.22, 0.16], [0.16, 0.05, 4.28]]}, {"site": "W1", "mean": 4.53, "tensor": [[4.77, 0.11, 0.49], [0, 4.33, -0.03], [0.11, 0.18, 4.5]]}, {"site": "W2", "mean": 4.7, "tensor": [[4.65, 0.07, 0.23], [0.06, 4.8, -0.06], [0.73, 0.04, 4.64]]}, {"site": "O1", "mean": -2.2, "tensor": [[-2.36, 0.62, 0.63], [0.8, -2.76, -0.51], [0.66, -0.44, -1.47]]}, {"site": "O2", "mean": -1.89, "tensor": [[-1.05, -0.38, 0.28], [-0.55, -3.45, 0.78], [0.27, 0.62, -1.18]]}, {"site": "O3", "mean": -1.84, "tensor": [[-1.08, -0.03, -0.51], [-0.02, -0.84, -0.13], [-0.4, -0.1, -3.61]]}, {"site": "O4", "mean": -2.28, "tensor": [[-2.36, 0.73, 0.72], [0.96, -2.97, -0.64], [0.77, -0.62, -1.5]]}, {"site": "O5", "mean": -1.98, "tensor": [[-1.22, 0.01, 0.05], [-0.1, -0.93, -0.34], [-0.11, -0.44, -3.77]]}, {"site": "O6", "mean": -1.9, "tensor": [[-0.9, -0.47, 0.13], [-0.68, -3.65, 0.96], [0.11, 0.9, -1.17]]}, {"site": "O7", "mean": -1.88, "tensor": [[-3.5, -0.37, -0.97], [-0.49, -0.86, -0.1], [-1.18, -0.1, -1.29]]}, {"site": "O8", "mean": -2.01, "tensor": [[-3.83, -0.36, -1.18], [-0.36, -0.84, -0.2], [-1.27, -0.18, -1.35]]}, {"site": "Br1", "mean": -1.16, "tensor": [[-1.06, 0.02, -0.07], [0.06, -0.85, 0], [0, 0.09, -1.56]]}, {"site": "Br2", "mean": -1.16, "tensor": [[-0.97, -0.01, 0.21], [-0.03, -0.75, -0.08], [0.17, -0.06, -1.75]]}], "infrared_active_frequencies_cm-1": [41, 56, 73, 79, 80, 95, 97, 110, 120, 124, 136, 141, 149, 164, 169, 177, 197, 210, 229, 236, 247, 271, 291, 300, 319, 327, 341, 347, 358, 399, 418, 736, 792, 842, 860, 883, 943, 984, 994], "permittivity_that_each_adds": [0.22, 0.38, 0.09, 0.05, 0.07, 0.1, 0.09, 0.04, 0.15, 0.83, 0.74, 0.46, 0.06, 0.25, 0.36, 0.06, 0.12, 0.1, 0.1, 0.02, 0.01, 0.05, 0.08, 0.01, 0.08, 0.04, 0.04, 0.04, 0.05, 0.07, 0.11, 0.32, 0.02, 0.23, 0.0, 0.21, 0.02, 0.01, 0.01], "other_optical_frequencies_cm-1": [45, 47, 51, 56, 64, 82, 90, 95, 103, 105, 115, 121, 129, 135, 143, 143, 160, 163, 177, 196, 216, 222, 235, 239, 284, 294, 323, 331, 336, 345, 355, 384, 393, 425, 743, 784, 828, 854, 861, 903, 985, 1002], "highest_polar_longitudinal_frequency_cm-1": 1005}, "ground_state": {"method": "r²SCAN", "program": "our DFT code", "energy_above_hull_meV_per_atom": 0, "magnetic_order_without_4f_moments": "none"}, "notes_on_the_results": {"notes": ["Of the 5.70 that the ions add to the mean permittivity, 0.83 comes from the vibration at 124 cm⁻¹ (kinetic energy 39% Br, 34% Tm, 14% W and 13% O), 0.74 from that at 136 cm⁻¹ (43% Tm, 24% Br and 24% O) and 0.46 from that at 141 cm⁻¹ (35% Br, 34% Tm, 16% W and 15% O). The lowest vibration that adds 0.1 or more is at 41 cm⁻¹ (76% Br and 11% Tm), and adds 0.22. The polar vibrations' mean frequency, weighted by what each adds and taken over inverse squares, is 110 cm⁻¹.", "The lowest optical vibration's kinetic energy is 76% Br and 11% Tm, and the highest one's 100% O.", "The structure's symmetry forbids piezoelectricity."]}, "run_times": {"this_property": ["Our DFT code, r²SCAN DFPT Γ-point phonons, permittivity and Born charges with their ground state (28 atoms, 24 k-points, 288-point k-mesh for the field's response in a reduced basis): 70 min on 16 vCPUs (Intel Xeon)."]}}